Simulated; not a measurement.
{"material": "MgAu on GaAs(110)", "family": "metallic compounds on III–V and II–VI semiconductors", "design": {"semiconductor": "GaAs", "face": "(110)", "contact": "MgAu"}, "name": "MgAu on GaAs(110)", "semiconductor": "GaAs", "semiconductor_face": "(110)", "contact": "MgAu", "contact_structure": "relaxed from COD 1510230", "contact_space_group": "Pm-3m", "spin": "none, so any magnetic order is left out", "terminating_element": null, "segregated_element": null, "method": "Periodic cells of alternating semiconductor and contact, each with two interfaces and its own orientation of the contact, which takes the strain. The learned potential PET-MAD chose each cell's endings and arrangement. Our DFT code then relaxed all but the semiconductor's middle in r²SCAN (PAW, 480 eV). A barrier joins r²SCAN's Fermi level to the bulk's HSE06 band edges through the electrostatic potential in that middle, with spin–orbit coupling in the valence edge. It and the interface energy are means of the cell's two interfaces. The interface energy is against the bulk semiconductor and the strained contact, whose strain energy is the learned potential's, at the chemical potentials given, which are in the middle of any range that is left free, and against the pure element for any added atoms. That with no reservoir has each cell at the potentials that favour it least, of those that the two crystals allow. A relaxation has settled once its forces are under 0.12 eV/Å and the next step promises under 0.03 eV, or once they are under 0.35 eV/Å and two steps have gained under 0.03 eV.", "check_against_measurements": {"summary": "This method failed its comparison with measurements on such contacts. Against 47 published barriers of cleanly laid contacts on III–V crystals, nearly all pure metals and two on an antimony-covered face, it was 0.30 eV off (root mean square), and 0.19 eV too low on average. The difference between two contacts on one crystal was 0.22 eV off, which is worse than the 0.17 eV of predicting none, though the difference between two semiconductors under one metal did beat that. These compounds, the ordered alloys and interface energies are unchecked. So these values are this method's, and aren't known to be a real contact's.", "properties": {}}, "notes": ["arsenic's chemical potential is against its layers as r²SCAN relaxed them, which lie much further apart than in grey arsenic", "every interface is clean and at 0 K; the search lets the outer 3 to 4 Å of each crystal mix, which for a reactive metal can take up most or all of the contact, as that may be only 11 Å thick", "the search is short and can miss the lowest arrangement, and the barriers have no image lowering or band bending", "the k-mesh is shifted to leave out the zone's centre, so states at a band's very edge aren't sampled; a negative barrier means that the Fermi level lies in the band, and its size is rough", "VASP supplied the band edges' small steps from the k-mesh to the true extrema, and the spin–orbit shift"], "caution": "Some of these results are doubtful; see the notes after them.", "electron_barrier_eV": 0.73, "hole_barrier_eV": 0.49, "hse06_band_gap_eV": 1.23, "interface_energy_J_per_m2": 0.73, "interface_energy_with_no_reservoir_J_per_m2": 1.15, "values_are": "means over the cells", "cells_without_a_result": 0, "barrier_standard_error_eV": 0.15, "barrier_standard_error_is": "from these cells' scatter", "chemical_potentials_against_the_elements_eV": {"Ga": -0.45, "As": -0.45, "Mg": -0.61, "Au": -0.61}, "cells": [{"contact_face": "(110)", "contact_strains_percent": [0.1, 0.1], "area_angstrom2": 45.5, "formula": "As26Au18Ga26Mg18", "electron_barrier_eV": 0.59, "hole_barrier_eV": 0.64, "interface_energy_J_per_m2": 0.75, "k_mesh": [6, 4, 1], "largest_force_eV_per_angstrom": 0.049, "relaxation_settled": true, "thickest_mixed_layer_angstrom": 0.0, "contact_atoms": 36, "contact_atoms_over_3.6_angstrom_from_the_semiconductors": 24, "structure_from_the_learned_potential": {"lattice_angstrom": [[0.0, 5.671, 0.0], [-8.019, 0.0, 0.0], [2.652, 1.899, 40.305]], "species": ["Mg", "Mg", "Mg", "Au", "Au", "Au", "Au", "Au", "Au", "Mg", "Mg", "Mg", "Ga", "As", "Ga", "As", "As", "As", "Ga", "Ga", "Ga", "Ga", "As", "As", "Ga", "As", "Ga", "As", "Ga", "As", "Ga", "As", "Ga", "As", "Ga", "As", "Ga", "As", "Ga", "As", "Ga", "As", "Ga", "As", "Ga", "As", "Ga", "As", "Ga", "As", "Ga", "As", "As", "As", "Ga", "Ga", "Ga", "Ga", "As", "As", "As", "Ga", "As", "Ga", "Mg", "Mg", "Mg", "Au", "Au", "Au", "Au", "Au", "Au", "Mg", "Mg", "Mg", "Au", "Au", "Au", "Mg", "Mg", "Mg", "Au", "Au", "Au", "Mg", "Mg", "Mg"], "cartesian_positions_angstrom": [[-4.252, 2.343, -16.795], [-1.58, 4.123, -16.737], [-6.854, 0.48, -16.731], [-6.916, 3.333, -16.617], [-1.569, 1.217, -16.535], [-4.169, 5.227, -16.373], [-2.897, 3.114, -14.551], [-0.275, 5.254, -14.509], [-5.586, 1.558, -14.435], [-0.22, 2.333, -14.31], [-5.648, 4.401, -14.274], [-2.941, 0.407, -13.988], [-5.926, 2.639, -12.105], [-7.969, 4.23, -12.123], [-2.07, 2.866, -12.047], [-4.023, 4.39, -12.018], [-2.004, 1.408, -10.063], [-6.009, 1.411, -10.01], [-8.011, 5.657, -10.071], [-4.014, 5.679, -9.95], [-1.988, 2.821, -8.029], [-6.026, 2.851, -8.007], [-0.004, 4.263, -8.043], [-4.0, 4.229, -7.999], [-4.01, 0.0, -6.015], [-6.015, 1.418, -6.015], [0.0, 0.0, -6.015], [-2.005, 1.418, -6.015], [-2.005, 2.835, -4.01], [-4.01, 4.253, -4.01], [-6.015, 2.835, -4.01], [0.0, 4.253, -4.01], [0.0, 0.0, -2.005], [-2.005, 1.418, -2.005], [-4.01, 0.0, -2.005], [-6.015, 1.418, -2.005], [-6.015, 2.835, 0.0], [0.0, 4.253, 0.0], [-2.005, 2.835, 0.0], [-4.01, 4.253, 0.0], [-4.01, 0.0, 2.005], [-6.015, 1.418, 2.005], [0.0, 0.0, 2.005], [-2.005, 1.418, 2.005], [-2.005, 2.835, 4.01], [-4.01, 4.253, 4.01], [-6.015, 2.835, 4.01], [0.0, 4.253, 4.01], [0.0, 0.0, 6.015], [-2.005, 1.418, 6.015], [-4.01, 0.0, 6.015], [-6.015, 1.418, 6.015], [-8.014, 4.229, 7.999], [-4.019, 4.261, 8.041], [-2.02, 2.851, 8.007], [-6.002, 2.82, 8.029], [-0.011, 5.678, 9.952], [-4.008, 5.657, 10.067], [-2.006, 1.409, 10.009], [-6.02, 1.406, 10.063], [-0.026, 4.387, 12.019], [-6.086, 2.873, 12.036], [-3.966, 4.232, 12.12], [-1.93, 2.638, 12.103], [-6.957, 0.407, 13.984], [-1.643, 4.384, 14.284], [-4.241, 2.324, 14.306], [-1.586, 1.547, 14.424], [-4.295, 5.244, 14.51], [-6.908, 3.114, 14.541], [-0.165, 5.235, 16.369], [-5.584, 1.211, 16.544], [-2.927, 3.312, 16.614], [-2.859, 0.47, 16.724], [-5.607, 4.118, 16.749], [-0.246, 2.345, 16.779], [-4.228, 5.106, 19.041], [-1.582, 1.439, 19.083], [-6.936, 3.251, 19.134], [-4.284, 2.273, 18.917], [-1.543, 4.271, 18.891], [-6.916, 0.419, 18.906], [-2.923, 3.3, 21.181], [-0.242, 5.181, 21.192], [-5.576, 1.331, 21.264], [-2.898, 0.47, 21.374], [-0.254, 2.321, 21.42], [-5.597, 4.184, 21.397]]}, "structure_relaxed_in_r2scan": {"lattice_angstrom": [[0.0, 5.671, 0.0], [-8.019, 0.0, 0.0], [2.58, 1.996, 40.319]], "species": ["Mg", "Mg", "Mg", "Au", "Au", "Au", "Au", "Au", "Au", "Mg", "Mg", "Mg", "Ga", "As", "Ga", "As", "As", "As", "Ga", "Ga", "Ga", "Ga", "As", "As", "Ga", "As", "Ga", "As", "Ga", "As", "Ga", "As", "Ga", "As", "Ga", "As", "Ga", "As", "Ga", "As", "Ga", "As", "Ga", "As", "Ga", "As", "Ga", "As", "Ga", "As", "Ga", "As", "As", "As", "Ga", "Ga", "Ga", "Ga", "As", "As", "As", "Ga", "As", "Ga", "Mg", "Mg", "Mg", "Au", "Au", "Au", "Au", "Au", "Au", "Mg", "Mg", "Mg", "Au", "Au", "Au", "Mg", "Mg", "Mg", "Au", "Au", "Au", "Mg", "Mg", "Mg"], "cartesian_positions_angstrom": [[-4.228, 2.268, -16.778], [-1.555, 4.109, -16.737], [-6.82, 0.464, -16.73], [-6.884, 3.324, -16.643], [-1.51, 1.223, -16.626], [-4.164, 5.145, -16.425], [-2.897, 3.071, -14.572], [-0.264, 5.241, -14.524], [-5.581, 1.564, -14.397], [-0.223, 2.327, -14.305], [-5.628, 4.419, -14.256], [-2.93, 0.375, -13.996], [-5.942, 2.693, -12.081], [-8.006, 4.24, -12.097], [-2.093, 2.839, -12.08], [-4.026, 4.407, -12.006], [-2.023, 1.427, -10.048], [-6.033, 1.43, -10.003], [-8.033, 5.675, -10.067], [-4.033, 5.699, -9.954], [-1.991, 2.831, -8.03], [-6.036, 2.861, -8.008], [-0.012, 4.276, -8.035], [-4.008, 4.24, -7.998], [-4.01, 0.0, -6.015], [-6.015, 1.418, -6.015], [0.0, 0.0, -6.015], [-2.005, 1.418, -6.015], [-2.005, 2.835, -4.01], [-4.01, 4.253, -4.01], [-6.015, 2.835, -4.01], [0.0, 4.253, -4.01], [0.0, 0.0, -2.005], [-2.005, 1.418, -2.005], [-4.01, 0.0, -2.005], [-6.015, 1.418, -2.005], [-6.015, 2.835, 0.0], [0.0, 4.253, 0.0], [-2.005, 2.835, 0.0], [-4.01, 4.253, 0.0], [-4.01, 0.0, 2.005], [-6.015, 1.418, 2.005], [0.0, 0.0, 2.005], [-2.005, 1.418, 2.005], [-2.005, 2.835, 4.01], [-4.01, 4.253, 4.01], [-6.015, 2.835, 4.01], [0.0, 4.253, 4.01], [0.0, 0.0, 6.015], [-2.005, 1.418, 6.015], [-4.01, 0.0, 6.015], [-6.015, 1.418, 6.015], [-8.016, 4.23, 7.994], [-4.019, 4.268, 8.034], [-2.023, 2.853, 8.009], [-5.999, 2.826, 8.028], [-0.015, 5.677, 9.955], [-4.009, 5.66, 10.068], [-2.011, 1.414, 10.001], [-6.026, 1.405, 10.036], [-0.025, 4.381, 12.013], [-6.104, 2.809, 12.064], [-4.004, 4.211, 12.095], [-1.943, 2.667, 12.084], [-6.918, 0.362, 13.968], [-1.613, 4.376, 14.284], [-4.217, 2.273, 14.285], [-1.54, 1.526, 14.392], [-4.277, 5.176, 14.526], [-6.898, 3.066, 14.561], [-0.166, 5.246, 16.41], [-5.56, 1.237, 16.594], [-2.919, 3.283, 16.652], [-2.862, 0.449, 16.702], [-5.605, 4.132, 16.747], [-0.229, 2.354, 16.785], [-4.248, 5.145, 18.995], [-1.624, 1.446, 18.979], [-6.892, 3.26, 19.065], [-4.282, 2.296, 18.977], [-1.538, 4.272, 18.939], [-6.932, 0.437, 18.972], [-2.91, 3.337, 21.259], [-0.257, 5.13, 21.293], [-5.599, 1.391, 21.365], [-2.91, 0.5, 21.339], [-0.269, 2.312, 21.352], [-5.597, 4.234, 21.351]]}}, {"contact_face": "(100)", "contact_strains_percent": [6.2, 0.1], "area_angstrom2": 68.2, "formula": "As43Au24Ga38Mg32", "electron_barrier_eV": 0.88, "hole_barrier_eV": 0.34, "interface_energy_J_per_m2": 0.72, "k_mesh": [4, 4, 1], "largest_force_eV_per_angstrom": 0.058, "relaxation_settled": true, "thickest_mixed_layer_angstrom": 1.4, "contact_atoms": 56, "contact_atoms_over_3.6_angstrom_from_the_semiconductors": 37, "structure_from_the_learned_potential": {"lattice_angstrom": [[4.01, 5.671, 0.0], [-8.019, 5.671, 0.0], [4.098, 0.226, 42.494]], "species": ["Mg", "Mg", "Mg", "Mg", "Mg", "Mg", "Au", "Au", "Au", "Au", "Au", "Au", "Mg", "Mg", "Mg", "Mg", "Mg", "Mg", "As", "As", "As", "Mg", "As", "As", "As", "Ga", "Ga", "Ga", "Ga", "Ga", "Ga", "As", "As", "As", "Ga", "As", "Ga", "As", "Ga", "As", "Ga", "As", "Ga", "As", "Ga", "As", "Ga", "As", "Ga", "As", "Ga", "As", "Ga", "As", "Ga", "As", "Ga", "As", "Ga", "As", "Ga", "As", "Ga", "As", "Ga", "As", "Ga", "As", "Ga", "As", "Ga", "As", "Ga", "As", "Ga", "As", "As", "As", "As", "Ga", "Ga", "Ga", "Ga", "Ga", "Ga", "As", "As", "As", "As", "As", "As", "Ga", "Ga", "Ga", "Ga", "Mg", "As", "Ga", "As", "As", "As", "Mg", "Mg", "Mg", "Mg", "Mg", "Mg", "Au", "Au", "Au", "Au", "Au", "Au", "Mg", "Mg", "Mg", "Mg", "Mg", "Mg", "Au", "Au", "Au", "Au", "Au", "Au", "Mg", "Mg", "Mg", "Mg", "Mg", "Mg", "Au", "Au", "Au", "Au", "Au", "Au"], "cartesian_positions_angstrom": [[-5.594, 5.698, -16.816], [-0.148, 2.049, -16.76], [1.666, 4.712, -16.662], [-0.886, 6.58, -16.446], [-3.001, 3.871, -16.368], [-3.41, 8.675, -16.497], [-4.023, 11.102, -15.399], [-3.396, 6.391, -15.086], [-5.868, 7.924, -15.012], [-0.533, 4.103, -15.041], [1.767, 7.189, -14.93], [-0.774, 8.245, -14.312], [-5.798, 5.144, -13.961], [1.877, 4.764, -13.582], [0.104, 1.672, -13.309], [-1.518, 5.953, -13.079], [-2.488, 2.871, -12.46], [-4.775, 7.774, -12.441], [-3.877, 10.313, -12.222], [-3.897, 5.048, -12.185], [-0.05, 4.066, -12.018], [-1.731, 8.906, -11.752], [1.921, 7.099, -10.194], [-6.014, 7.253, -10.104], [-1.942, 7.061, -9.986], [-4.001, 11.462, -10.016], [0.045, 5.542, -9.959], [-4.065, 5.827, -9.82], [-2.021, 2.75, -8.101], [-5.995, 8.525, -8.031], [-1.989, 8.522, -8.008], [-3.997, 9.961, -8.046], [-3.984, 4.231, -7.988], [-0.021, 4.183, -7.962], [-4.01, 5.671, -6.015], [-2.005, 7.088, -6.015], [0.0, 0.0, -6.015], [-6.015, 7.088, -6.015], [0.0, 5.671, -6.015], [-2.005, 1.418, -6.015], [-2.005, 8.506, -4.01], [-4.01, 4.253, -4.01], [2.005, 2.835, -4.01], [-4.01, 9.924, -4.01], [-2.005, 2.835, -4.01], [0.0, 4.253, -4.01], [-4.01, 5.671, -2.005], [-2.005, 7.088, -2.005], [0.0, 0.0, -2.005], [-6.015, 7.088, -2.005], [0.0, 5.671, -2.005], [-2.005, 1.418, -2.005], [-2.005, 8.506, 0.0], [-4.01, 4.253, 0.0], [2.005, 2.835, 0.0], [-4.01, 9.924, 0.0], [-2.005, 2.835, 0.0], [0.0, 4.253, 0.0], [-4.01, 5.671, 2.005], [-2.005, 7.088, 2.005], [0.0, 0.0, 2.005], [-6.015, 7.088, 2.005], [0.0, 5.671, 2.005], [-2.005, 1.418, 2.005], [-2.005, 8.506, 4.01], [-4.01, 4.253, 4.01], [2.005, 2.835, 4.01], [-4.01, 9.924, 4.01], [-2.005, 2.835, 4.01], [0.0, 4.253, 4.01], [-4.01, 5.671, 6.015], [-2.005, 7.088, 6.015], [0.0, 0.0, 6.015], [-6.015, 7.088, 6.015], [0.0, 5.671, 6.015], [-2.005, 1.418, 6.015], [-4.012, 9.903, 7.994], [-4.011, 4.258, 8.019], [-0.005, 4.254, 8.016], [-2.009, 2.837, 8.019], [-6.026, 8.496, 8.035], [-1.998, 8.496, 8.044], [-4.018, 11.318, 9.978], [-4.016, 5.664, 10.033], [-0.001, 5.681, 10.014], [2.009, 7.082, 10.014], [-6.029, 7.073, 10.048], [-2.011, 7.09, 10.079], [-4.033, 9.874, 11.969], [-4.001, 4.307, 12.057], [-0.01, 4.27, 12.015], [-2.033, 2.892, 11.973], [-6.058, 8.468, 12.082], [-1.949, 8.525, 12.1], [-4.087, 11.506, 13.754], [-3.881, 5.731, 14.178], [1.904, 7.24, 14.032], [0.043, 5.582, 14.09], [-6.148, 7.205, 14.254], [-1.832, 7.41, 14.34], [-4.586, 9.987, 15.662], [0.896, 3.55, 15.882], [0.268, 8.387, 15.989], [-6.215, 5.137, 16.397], [-3.934, 7.639, 16.47], [-1.294, 5.71, 16.451], [-1.102, 1.088, 16.542], [-3.746, 5.053, 17.304], [-1.133, 3.445, 17.956], [-6.616, 7.422, 18.033], [-1.746, 8.328, 18.122], [0.707, 6.664, 18.158], [-4.375, 10.159, 18.25], [-4.161, 7.706, 19.538], [1.141, 4.148, 19.468], [-6.026, 5.08, 19.536], [-1.649, 5.86, 19.52], [-3.436, 3.287, 19.596], [-0.848, 1.203, 19.638], [-1.748, 8.31, 21.205], [0.741, 6.473, 21.118], [-4.469, 10.119, 21.05], [-3.894, 5.526, 21.217], [-1.053, 3.558, 21.157], [-6.488, 7.422, 21.191], [-1.504, 5.905, 22.701], [1.195, 4.108, 22.71], [-4.122, 7.906, 22.729], [-3.382, 3.145, 22.737], [-0.815, 1.198, 22.708], [-6.27, 4.999, 22.716], [-1.629, 8.326, 24.309], [0.893, 6.453, 24.273], [-4.641, 10.271, 24.274], [-3.947, 5.482, 24.168], [-1.034, 3.477, 24.358], [-6.522, 7.42, 24.379]]}, "structure_relaxed_in_r2scan": {"lattice_angstrom": [[4.01, 5.671, 0.0], [-8.019, 5.671, 0.0], [4.137, 0.185, 42.397]], "species": ["Mg", "Mg", "Mg", "Mg", "Mg", "Mg", "Au", "Au", "Au", "Au", "Au", "Au", "Mg", "Mg", "Mg", "Mg", "Mg", "Mg", "As", "As", "As", "Mg", "As", "As", "As", "Ga", "Ga", "Ga", "Ga", "Ga", "Ga", "As", "As", "As", "Ga", "As", "Ga", "As", "Ga", "As", "Ga", "As", "Ga", "As", "Ga", "As", "Ga", "As", "Ga", "As", "Ga", "As", "Ga", "As", "Ga", "As", "Ga", "As", "Ga", "As", "Ga", "As", "Ga", "As", "Ga", "As", "Ga", "As", "Ga", "As", "Ga", "As", "Ga", "As", "Ga", "As", "As", "As", "As", "Ga", "Ga", "Ga", "Ga", "Ga", "Ga", "As", "As", "As", "As", "As", "As", "Ga", "Ga", "Ga", "Ga", "Mg", "As", "Ga", "As", "As", "As", "Mg", "Mg", "Mg", "Mg", "Mg", "Mg", "Au", "Au", "Au", "Au", "Au", "Au", "Mg", "Mg", "Mg", "Mg", "Mg", "Mg", "Au", "Au", "Au", "Au", "Au", "Au", "Mg", "Mg", "Mg", "Mg", "Mg", "Mg", "Au", "Au", "Au", "Au", "Au", "Au"], "cartesian_positions_angstrom": [[-5.617, 5.678, -16.792], [-0.146, 2.075, -16.74], [1.664, 4.703, -16.627], [-0.911, 6.569, -16.447], [-2.999, 3.902, -16.347], [-3.423, 8.716, -16.467], [-4.032, 11.151, -15.37], [-3.416, 6.413, -15.082], [-5.877, 7.911, -15.03], [-0.522, 4.083, -14.985], [1.76, 7.195, -14.907], [-0.784, 8.249, -14.328], [-5.798, 5.128, -13.953], [1.902, 4.743, -13.582], [0.125, 1.66, -13.273], [-1.532, 5.939, -13.113], [-2.472, 2.874, -12.441], [-4.751, 7.754, -12.459], [-3.863, 10.281, -12.206], [-3.881, 5.04, -12.176], [-0.048, 4.053, -12.03], [-1.708, 8.919, -11.717], [1.933, 7.092, -10.175], [-6.013, 7.242, -10.098], [-1.945, 7.054, -9.974], [-3.995, 11.448, -10.019], [0.04, 5.552, -9.976], [-4.065, 5.808, -9.828], [-2.02, 2.751, -8.09], [-5.997, 8.521, -8.03], [-1.99, 8.527, -7.996], [-3.997, 9.957, -8.044], [-3.982, 4.23, -7.984], [-0.021, 4.188, -7.975], [-4.01, 5.671, -6.015], [-2.005, 7.088, -6.015], [0.0, 0.0, -6.015], [-6.015, 7.088, -6.015], [0.0, 5.671, -6.015], [-2.005, 1.418, -6.015], [-2.005, 8.506, -4.01], [-4.01, 4.253, -4.01], [2.005, 2.835, -4.01], [-4.01, 9.924, -4.01], [-2.005, 2.835, -4.01], [0.0, 4.253, -4.01], [-4.01, 5.671, -2.005], [-2.005, 7.088, -2.005], [0.0, 0.0, -2.005], [-6.015, 7.088, -2.005], [0.0, 5.671, -2.005], [-2.005, 1.418, -2.005], [-2.005, 8.506, 0.0], [-4.01, 4.253, 0.0], [2.005, 2.835, 0.0], [-4.01, 9.924, 0.0], [-2.005, 2.835, 0.0], [0.0, 4.253, 0.0], [-4.01, 5.671, 2.005], [-2.005, 7.088, 2.005], [0.0, 0.0, 2.005], [-6.015, 7.088, 2.005], [0.0, 5.671, 2.005], [-2.005, 1.418, 2.005], [-2.005, 8.506, 4.01], [-4.01, 4.253, 4.01], [2.005, 2.835, 4.01], [-4.01, 9.924, 4.01], [-2.005, 2.835, 4.01], [0.0, 4.253, 4.01], [-4.01, 5.671, 6.015], [-2.005, 7.088, 6.015], [0.0, 0.0, 6.015], [-6.015, 7.088, 6.015], [0.0, 5.671, 6.015], [-2.005, 1.418, 6.015], [-4.012, 9.905, 7.994], [-4.01, 4.262, 8.024], [-0.004, 4.262, 8.019], [-2.007, 2.837, 8.017], [-6.029, 8.5, 8.03], [-1.999, 8.497, 8.04], [-4.014, 11.32, 9.977], [-4.018, 5.675, 10.031], [-0.001, 5.688, 10.016], [2.013, 7.087, 10.018], [-6.031, 7.084, 10.043], [-2.012, 7.099, 10.076], [-4.026, 9.891, 11.974], [-4.003, 4.313, 12.046], [-0.012, 4.275, 12.011], [-2.039, 2.901, 11.972], [-6.055, 8.478, 12.082], [-1.948, 8.534, 12.098], [-4.097, 11.527, 13.76], [-3.877, 5.725, 14.184], [1.906, 7.252, 14.04], [0.054, 5.589, 14.097], [-6.141, 7.206, 14.24], [-1.801, 7.395, 14.343], [-4.556, 9.972, 15.615], [0.94, 3.541, 15.893], [0.229, 8.412, 15.986], [-6.207, 5.191, 16.401], [-3.843, 7.658, 16.453], [-1.277, 5.684, 16.483], [-1.186, 1.039, 16.563], [-3.736, 5.058, 17.302], [-1.126, 3.412, 17.989], [-6.664, 7.432, 18.083], [-1.765, 8.337, 18.18], [0.653, 6.715, 18.2], [-4.34, 10.164, 18.2], [-4.182, 7.721, 19.534], [1.162, 4.187, 19.47], [-6.036, 5.077, 19.563], [-1.668, 5.851, 19.538], [-3.433, 3.339, 19.62], [-0.878, 1.167, 19.654], [-1.718, 8.274, 21.217], [0.722, 6.506, 21.119], [-4.468, 10.126, 21.018], [-3.912, 5.584, 21.215], [-1.02, 3.524, 21.135], [-6.51, 7.405, 21.184], [-1.51, 5.854, 22.671], [1.22, 4.122, 22.681], [-4.114, 7.92, 22.681], [-3.359, 3.182, 22.718], [-0.812, 1.152, 22.688], [-6.274, 4.965, 22.691], [-1.618, 8.274, 24.249], [0.889, 6.474, 24.217], [-4.608, 10.229, 24.249], [-3.956, 5.501, 24.137], [-1.0, 3.438, 24.286], [-6.498, 7.404, 24.322]]}}], "notes_on_the_results": {"notes": ["in cell 2 the two interfaces together are rich in the semiconductor's anions, as the search could choose among a face's endings and add atoms; a real contact with fewer to draw on could have another barrier", "the search could add or remove atoms at the chemical potentials given, as if from a reservoir, and the interface energy includes what that gained; had the two crystals been their only source, with pure elements left over, the same cells would give 1.15 J/m², or less if those elements reacted in turn", "the calculated gap is 0.2 to 0.4 eV narrower than the measured one"]}, "run_times": ["structure search with the learned potential PET-MAD, 2 runs (88 to 137 atoms): 415 to 641 s each on 16 vCPUs (AMD EPYC, Intel Xeon).", "r²SCAN relaxation in our DFT code, 2 runs (88 to 137 atoms): 61 to 272 s each on 16 vCPUs (AMD EPYC, Intel Xeon).", "r²SCAN single point in our DFT code (88 atoms): 537 s on 16 vCPUs (AMD EPYC).", "r²SCAN single point in our DFT code (137 atoms): 335 s on 16 vCPUs (AMD EPYC)."]}